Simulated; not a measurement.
{"formula": "Ca2CoSi2O7", "space_group": "P-42_1m", "property": "piezoelectric response", "method": {"name": "r²SCAN+U (U = 2.3 eV on Co), from the Berry phases and stresses of strained cells, the Born charges and the vibrations at Γ, at 0 K, with those charges from Berry phases, and with the electronic permittivity in HSE06, in its magnetic order", "program": "dft", "known_error": "In our tests of r²SCAN on three crystals like wurtzite, d₃₃ was 2 to 20% from the measured one, and a soft crystal's coefficients, or those whose electrons' and atoms' parts largely cancel, can be much further off; none of those tests was on a magnet."}, "notes": ["Perturbation theory here doesn't take r²SCAN with spin, so the electronic permittivity, on which k² and g rest in part, is HSE06's. In our tests HSE06's electronic permittivity was 5% below the measured one in MnO, and 7 to 25% below PBEsol+U's in four oxides.", "The coefficients are the independent ones of one domain, in Voigt's notation, with x along a and y in the plane of a and b. e is for a held strain, and d for a free crystal.", "The remaining notes are on the crystal's structure and ground state.", "In our tests on oxides, the gap in r²SCAN with a U missed measured ones by 0.5 eV on average, and was about as often too wide as too narrow.", "r²SCAN+U can choose the wrong magnetic order, or give one to a crystal that really has none."], "structure": {"cell": {"a": 7.832, "c": 5.004}, "sites": [["Ca", "4e", 0.1692, 0.6692, 0.4992], ["Co", "2a", 0, 0, 0], ["Si", "4e", 0.3592, 0.8592, 0.0699], ["O", "2c", 0, 0.5, 0.8149], ["O", "4e", 0.3571, 0.8571, 0.7507], ["O", "8f", 0.0817, 0.1863, 0.7755]], "relaxed_in": "r²SCAN+U (U = 2.3 eV on Co)", "starting_structure": "a calculated one from the Materials Project"}, "values": {"largest_longitudinal_e_C_per_m2": 0.09, "largest_longitudinal_d_pC_per_N": 2.3, "largest_shear_d_pC_per_N": 7.0, "size_of_hydrostatic_d_pC_per_N": 0.0, "largest_longitudinal_g_mV_m_per_N": 23.5, "largest_thickness_coupling_k2_percent": 0.0, "largest_shear_thickness_coupling_k2_percent": 1.0, "largest_clamped_film_e31f_C_per_m2": 0.23, "largest_harvesting_figure_GPa": 0.5, "e_C_per_m2": {"e14": 0.17, "e36": -0.11}, "d_pC_per_N": {"d14": 7.0, "d36": -2.0}, "elastic_constants_GPa": {"C11": 148, "C12": 96.2, "C13": 57.1, "C33": 159, "C44": 23.9, "C66": 55.4}}, "ground_state": {"method": "r²SCAN+U", "program": "dft", "energy_above_hull_meV_per_atom": 15, "magnetic_order": "antiferromagnetic"}, "notes_on_the_results": {"notes": ["The longitudinal e is largest in size along (x, y, z) = (0.58, 0.58, 0.58), at +0.09 C/m². Of that, +0.10 comes from the electrons with the atoms held, and −0.01 from the atoms' shifts.", "A plate's most nearly longitudinal thickness vibration has a coupling k² of under 0.1%, however the plate is cut. A shear thickness vibration's k² is up to 1.0%, with the normal along the lattice's [110]. Its motion is along (x, y, z) = (0.00, 0.00, 1.00), with an e of 0.17 C/m² in size and a stiffness at zero field of 23.9 GPa. The static permittivity along that normal is 13.2.", "In a film that its substrate holds in the plane, the transverse coefficient e₃₁,f, which is the charge on its faces for a stretch in the plane, is up to 0.23 C/m² in size, with the film's normal along (x, y, z) = (0.62, 0.62, 0.47). With that normal, e₃₁,f is −0.23 C/m² for a stretch along (x, y, z) = (−0.33, −0.33, 0.88), against +0.01 for one across that. Of the −0.23, −0.14 comes from the electrons with the atoms held, and −0.09 from the atoms' shifts, to which the vibration at 65 cm⁻¹ (49% O, 26% Ca and 16% Co, by kinetic energy) gives −0.30. The harvesting figure e₃₁,f²/ε is up to 0.5 GPa, with the normal along (x, y, z) = (0.60, 0.60, 0.54), where the film's relative permittivity is 11.5.", "In size, the largest longitudinal d is 2.3 pC/N, along (x, y, z) = (0.58, 0.58, 0.58). The largest voltage coefficient g of a plate with electrodes on its faces, which is d over the free crystal's permittivity, both along its normal, is 23.5 mV m/N, along (x, y, z) = (0.54, 0.54, 0.65). The largest shear coefficient of any cut is 7.0 pC/N in size, with the field along a, and the shear in the plane normal to the field. The crystal isn't polar, so an equal pressure on all sides gives no polarisation.", "For comparison, the crystal was relaxed again and calculated wholly in PBEsol, with a U of 3.32 eV on Co. Its volume there is 0.8% smaller. That gives a largest longitudinal e of 0.15 C/m² and d of 4.5 pC/N. That relaxation, and any run in PBEsol with phonons or Berry phases, count in this record's times, but not in its values."]}, "run_times": {"this_property": ["r²SCAN+U finite-difference Γ-point phonons with their ground state (24 atoms, 45 k-points, spin-polarised): 25 min on 16 vCPUs (AMD EPYC).", "r²SCAN+U single point with Berry-phase polarisation (24 atoms, 45 k-points, spin-polarised): 1.9 min on 4 vCPUs (AMD EPYC).", "r²SCAN+U single point with Berry-phase polarisation, 28 runs (24 atoms, spin-polarised): from 47 s (45 k-points) to 1.9 min (80 k-points) on 16 vCPUs, summing to 39 min.", "HSE06 single point (24 atoms, 8 k-points, spin-polarised): 88 s on 16 vCPUs (AMD EPYC).", "HSE06 DFPT permittivity and Born charges with their ground state (24 atoms, 8 k-points, spin-polarised): 8.5 min on 16 vCPUs (AMD EPYC).", "PBEsol+U single point, 4 runs (24 atoms, spin-polarised): from 11 s (16 k-points, light settings) to 24 s (45 k-points) on 4 vCPUs (AMD EPYC), summing to 64 s.", "PBEsol+U single point (24 atoms, 128 k-points, spin-polarised): 15 s on 16 vCPUs (AMD EPYC).", "PBEsol+U search for the lowest filling of the orbitals, 2 runs (24 atoms, 8 k-points, spin-polarised, light settings): 8 to 14 s each on 4 vCPUs (AMD EPYC).", "PBEsol+U relaxation (24 atoms, 45 k-points, spin-polarised, 6 steps): 14 s on 16 vCPUs (AMD EPYC).", "PBEsol+U single point with band energies, 2 runs (24 atoms, 128 k-points, spin-polarised): 18 s (bands at 6 k-points) and 31 s (bands at 47 k-points) on 16 vCPUs (AMD EPYC).", "PBEsol+U DFPT Γ-point phonons, permittivity and Born charges with their ground state (24 atoms, 45 k-points, 96-point k-mesh for the field's response in a reduced basis, spin-polarised): 14 min on 16 vCPUs (AMD EPYC).", "PBEsol+U single point with Berry-phase polarisation (24 atoms, 80 k-points, spin-polarised): 95 s on 4 vCPUs (AMD EPYC).", "PBEsol+U single point with Berry-phase polarisation, 4 runs (24 atoms, 80 k-points, spin-polarised): 58 to 85 s each on 16 vCPUs (AMD EPYC), summing to 5.0 min.", "Together these used 25 vCPU-hours."]}}